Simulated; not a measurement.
{"material": "amorphous Al₂Hf₂O₇ on GaSb", "family": "amorphous insulators on silicon, germanium and other cubic channels", "design": {"channel": "GaSb", "host": "Hf", "guest": "Al", "share": 0.5, "nitrogen": 0}, "what": "one periodic stack of amorphous Al₂Hf₂O₇ and GaSb(001), with two interfaces", "formula": "Al30Ga48Hf30O117Sb40", "method": "A stack is periodic, with two abrupt interfaces on GaSb(001), and has no native oxide, interlayer, hydrogen or fixed charge. Both of the channel's faces end in Ga. The insulator has just enough extra anions to take the electrons of the faces' cut bonds. The insulator was melted and quenched between the faces by the learned potential PET-MAD, with every mass set to 25 u, under restraints that keep the channel whole, its back bonds free of anions, the anions apart and the film unpolarised. Then r²SCAN relaxed it for up to about eight steps at one k-point, with the channel's inner planes held, and lined up the two sides by the potentials at their atoms. The insulator's edges are medians over 6 cells of the glass alone, which PET-MAD quenched and r²SCAN relaxed. They are from PBE0 with 1/ε∞ of exact exchange, in one snapshot of PET-MAD's zero-point and 300 K vibrations. The channel's edges are HSE06's at r²SCAN's lattice, with the valence edge raised as spin–orbit coupling raises r²SCAN's. The code is our DFT code, but for the channel's lattice and spin–orbit shift and the glass's ε∞, which are VASP's.", "check_against_measurements": {"summary": "This method failed its check, against internal photoemission from one group on 12 channels and photoemission from seven groups on silicon. Between channels, a change in the insulator's conduction edge over the channel's valence edge was 0.68 eV off (root mean square), where 0.5 was allowed and predicting no change gives 0.70. A change of insulator was 0.69 eV off for electrons, against 0.64, and 0.87 for holes, against 0.92. Without silica, both were about twice as far off as predicting no change. Against internal photoemission, the conduction edges of insulators other than silica lay 0.5 eV too low on silicon, on average, and 0.5 eV too high on germanium. Barriers for holes were 0.7 eV too high on average, and Al₂O₃'s and HfO₂'s on silicon 0.9 to 2.3 eV too high. Nine of the alloy channels weren't compared, SiGe among them. The channel's gap, which the barrier for electrons subtracts, is unchecked, as are the density, the permittivity and the bonds.", "properties": {}}, "caveats": ["The potential feels no long-range field, and it sets where the ions near the interface end up, and so the interface's dipole. Melting eight pairs again in r²SCAN moved their mean barriers by up to 0.7 eV, and the standard errors leave that out.", "A stack has a gap if r²SCAN gives it over 0.3 eV at its one k-point. The others are averaged in, and the mean is unsound if they are the majority.", "By our own rule, a cell is partly crystallised if its cations' strongest Bragg peak is over half a perfect crystal's. Glassy ones have 0.15 to 0.4 of it, and some lie between.", "The hybrid's gaps of these glasses can miss those of real films by about 2 eV either way. Silica's is 9.9 eV against a measured 8.9 (Afanas'ev and Stesmans, 2000)."], "against_photoemission": "This very pair wasn't compared. In the check's Al₂O₃ on GaSb, the insulator's conduction edge over the channel's valence edge is within 0.1 eV of one group's measured value, and the barrier for holes is 1.14 eV above what follows from that group's gap of the insulator. This design may miss by another amount.", "this_stack": {"electron_barrier_ev": 2.956, "hole_barrier_ev": 3.17, "r2scan_gap_at_one_k_point_ev": 1.045}, "mean_of_all_stacks": {"electron_barrier_ev": 2.599, "hole_barrier_ev": 3.527, "percent_with_a_gap": 90.0}, "partly_crystallised": false, "strongest_bragg_peak_of_the_cations": 0.243, "mean_atom_of_the_channel_faces": {"bonds_to_insulator_anions": 1.875, "bonds_to_insulator_cations": 0.188, "bonds_along_the_face": 0.0, "share_with_under_four_bonds": 0.125}, "largest_force_left_ev_angstrom": 0.033, "quench_ps": 13.8, "structure_from_learned_potential": {"lattice_angstrom": [[12.272, 0.0, 0.0], [0.0, 12.272, 0.0], [0.0, 0.0, 32.443]], "sites_fractional": [["Ga", 0.0357, 0.0358, 0.4587], ["Ga", 0.2629, 0.2823, 0.4715], ["Ga", 0.014, 0.5049, 0.4796], ["Ga", 0.2061, 0.7099, 0.476], ["Ga", 0.518, 0.0335, 0.4759], ["Ga", 0.7238, 0.2353, 0.4726], ["Ga", 0.4842, 0.4923, 0.4835], ["Ga", 0.7262, 0.7413, 0.4657], ["Sb", 0.1226, 0.3846, 0.4245], ["Sb", 0.3751, 0.1343, 0.4282], ["Sb", 0.1275, 0.8669, 0.4255], ["Sb", 0.3713, 0.6233, 0.4311], ["Sb", 0.6175, 0.3836, 0.4298], ["Sb", 0.8687, 0.1311, 0.425], ["Sb", 0.6154, 0.8872, 0.4255], ["Sb", 0.8815, 0.6257, 0.4293], ["Ga", 0.0013, 0.254, 0.3784], ["Ga", 0.2543, 0.0014, 0.3799], ["Ga", 0.9969, 0.7484, 0.3784], ["Ga", 0.2537, 0.5034, 0.3788], ["Ga", 0.5011, 0.2534, 0.3795], ["Ga", 0.749, 0.9996, 0.3779], ["Ga", 0.4949, 0.7492, 0.3805], ["Ga", 0.753, 0.5027, 0.3812], ["Sb", 0.125, 0.125, 0.331], ["Sb", 0.375, 0.375, 0.331], ["Sb", 0.125, 0.625, 0.331], ["Sb", 0.375, 0.875, 0.331], ["Sb", 0.625, 0.125, 0.331], ["Sb", 0.875, 0.375, 0.331], ["Sb", 0.625, 0.625, 0.331], ["Sb", 0.875, 0.875, 0.331], ["Ga", 0.0, 0.0, 0.2837], ["Ga", 0.25, 0.25, 0.2837], ["Ga", 0.0, 0.5, 0.2837], ["Ga", 0.25, 0.75, 0.2837], ["Ga", 0.5, 0.0, 0.2837], ["Ga", 0.75, 0.25, 0.2837], ["Ga", 0.5, 0.5, 0.2837], ["Ga", 0.75, 0.75, 0.2837], ["Sb", 0.125, 0.375, 0.2364], ["Sb", 0.375, 0.125, 0.2364], ["Sb", 0.125, 0.875, 0.2364], ["Sb", 0.375, 0.625, 0.2364], ["Sb", 0.625, 0.375, 0.2364], ["Sb", 0.875, 0.125, 0.2364], ["Sb", 0.625, 0.875, 0.2364], ["Sb", 0.875, 0.625, 0.2364], ["Ga", 0.0, 0.25, 0.1891], ["Ga", 0.25, 0.0, 0.1891], ["Ga", 0.0, 0.75, 0.1891], ["Ga", 0.25, 0.5, 0.1891], ["Ga", 0.5, 0.25, 0.1891], ["Ga", 0.75, 0.0, 0.1891], ["Ga", 0.5, 0.75, 0.1891], ["Ga", 0.75, 0.5, 0.1891], ["Sb", 0.125, 0.125, 0.1418], ["Sb", 0.375, 0.375, 0.1418], ["Sb", 0.125, 0.625, 0.1418], ["Sb", 0.375, 0.875, 0.1418], ["Sb", 0.625, 0.125, 0.1418], ["Sb", 0.875, 0.375, 0.1418], ["Sb", 0.625, 0.625, 0.1418], ["Sb", 0.875, 0.875, 0.1418], ["Ga", 0.0047, 0.9987, 0.0943], ["Ga", 0.2512, 0.2485, 0.095], ["Ga", 0.0025, 0.4933, 0.0933], ["Ga", 0.2556, 0.7509, 0.0933], ["Ga", 0.5031, 0.9949, 0.0926], ["Ga", 0.7494, 0.2514, 0.0944], ["Ga", 0.4916, 0.5095, 0.096], ["Ga", 0.7433, 0.7496, 0.0927], ["Sb", 0.125, 0.3644, 0.0465], ["Sb", 0.3878, 0.1353, 0.0477], ["Sb", 0.1404, 0.887, 0.0465], ["Sb", 0.3897, 0.639, 0.0456], ["Sb", 0.6147, 0.3816, 0.0495], ["Sb", 0.8782, 0.1268, 0.0486], ["Sb", 0.6257, 0.8726, 0.0398], ["Sb", 0.8698, 0.6207, 0.0468], ["Ga", 0.0164, 0.2227, 0.9969], ["Ga", 0.2391, 0.051, 0.9995], ["Ga", 0.9851, 0.7738, 0.0107], ["Ga", 0.2344, 0.5251, 0.0123], ["Ga", 0.5028, 0.2664, 0.9963], ["Ga", 0.7845, 0.9822, 0.0012], ["Ga", 0.5034, 0.7651, 0.9815], ["Ga", 0.7447, 0.4871, 0.0008], ["Al", 0.4904, 0.9795, 0.8789], ["O", 0.116, 0.1305, 0.4862], ["O", 0.1654, 0.0912, 0.573], ["Hf", 0.6141, 0.8972, 0.7342], ["O", 0.9998, 0.8409, 0.8669], ["O", 0.3319, 0.797, 0.7836], ["O", 0.07, 0.3074, 0.7237], ["O", 0.2115, 0.2869, 0.529], ["O", 0.1187, 0.1266, 0.9749], ["O", 0.1864, 0.6511, 0.9202], ["O", 0.4457, 0.746, 0.669], ["O", 0.9355, 0.9324, 0.5737], ["Hf", 0.4095, 0.1716, 0.913], ["O", 0.6379, 0.6287, 0.4832], ["O", 0.473, 0.4061, 0.7976], ["O", 0.1464, 0.1857, 0.6544], ["O", 0.748, 0.7844, 0.6106], ["O", 0.3046, 0.0613, 0.9469], ["Hf", 0.8672, 0.5122, 0.709], ["O", 0.2328, 0.7611, 0.5269], ["Al", 0.8924, 0.3183, 0.5461], ["Al", 0.8702, 0.0171, 0.7325], ["O", 0.9845, 0.0414, 0.9114], ["O", 0.6115, 0.9301, 0.5869], ["O", 0.0298, 0.5801, 0.5956], ["O", 0.6504, 0.6722, 0.6661], ["Al", 0.7731, 0.2111, 0.8376], ["O", 0.627, 0.9339, 0.8749], ["O", 0.0821, 0.2214, 0.8887], ["Hf", 0.772, 0.8935, 0.5687], ["Al", 0.9519, 0.5163, 0.8685], ["Hf", 0.095, 0.4704, 0.754], ["O", 0.3805, 0.2934, 0.6697], ["O", 0.6404, 0.8704, 0.7962], ["Al", 0.1158, 0.1768, 0.537], ["Al", 0.2567, 0.1294, 0.7807], ["O", 0.79, 0.4023, 0.6722], ["O", 0.7347, 0.7912, 0.5227], ["Hf", 0.2112, 0.8775, 0.8197], ["Al", 0.8948, 0.3993, 0.9301], ["O", 0.1242, 0.7705, 0.6077], ["Al", 0.3835, 0.6676, 0.7913], ["Hf", 0.5709, 0.8021, 0.6313], ["O", 0.9031, 0.8942, 0.9875], ["Hf", 0.6459, 0.3679, 0.8969], ["Hf", 0.1746, 0.6509, 0.5643], ["Al", 0.0017, 0.1522, 0.6622], ["O", 0.3932, 0.2894, 0.9563], ["O", 0.7304, 0.2077, 0.7093], ["O", 0.6342, 0.4983, 0.8574], ["O", 0.6048, 0.2451, 0.9548], ["O", 0.6699, 0.7258, 0.8567], ["O", 0.1726, 0.6094, 0.7584], ["Hf", 0.2261, 0.5772, 0.8633], ["Hf", 0.5205, 0.6145, 0.6976], ["O", 0.3891, 0.5894, 0.8917], ["O", 0.3163, 0.6817, 0.5999], ["Al", 0.8522, 0.621, 0.7917], ["O", 0.7289, 0.0235, 0.7448], ["O", 0.8919, 0.7579, 0.7934], ["Hf", 0.6387, 0.4527, 0.79], ["O", 0.8223, 0.8089, 0.9058], ["O", 0.2604, 0.4028, 0.7418], ["O", 0.7866, 0.5777, 0.5642], ["O", 0.8319, 0.924, 0.8384], ["O", 0.938, 0.5207, 0.7698], ["O", 0.3716, 0.3847, 0.4944], ["O", 0.9974, 0.0334, 0.6321], ["O", 0.3253, 0.2371, 0.8078], ["O", 0.1052, 0.5921, 0.0008], ["O", 0.8731, 0.393, 0.8766], ["Al", 0.0408, 0.8979, 0.6167], ["Hf", 0.1813, 0.2849, 0.8446], ["O", 0.636, 0.1205, 0.497], ["O", 0.1463, 0.9037, 0.9317], ["O", 0.2611, 0.4068, 0.8771], ["Al", 0.3471, 0.9012, 0.7451], ["O", 0.4461, 0.9905, 0.5217], ["O", 0.953, 0.4109, 0.5146], ["O", 0.1471, 0.9949, 0.856], ["O", 0.4015, 0.596, 0.7444], ["O", 0.7556, 0.4182, 0.7483], ["O", 0.266, 0.832, 0.7089], ["O", 0.4698, 0.5242, 0.6478], ["Al", 0.6791, 0.1525, 0.5486], ["O", 0.3675, 0.1211, 0.6138], ["O", 0.9831, 0.5143, 0.926], ["Hf", 0.4255, 0.5609, 0.5921], ["O", 0.002, 0.7342, 0.955], ["Al", 0.8749, 0.777, 0.8503], ["O", 0.4699, 0.9549, 0.73], ["O", 0.2677, 0.1537, 0.729], ["Hf", 0.2357, 0.2788, 0.6984], ["Al", 0.9188, 0.0879, 0.5887], ["O", 0.7466, 0.0335, 0.9516], ["O", 0.7079, 0.6035, 0.7913], ["O", 0.0292, 0.5161, 0.6965], ["O", 0.1238, 0.1517, 0.8014], ["O", 0.526, 0.0586, 0.925], ["O", 0.2896, 0.9917, 0.7831], ["Al", 0.7, 0.9678, 0.8279], ["O", 0.2733, 0.5141, 0.5609], ["Hf", 0.6553, 0.3417, 0.703], ["O", 0.5792, 0.7357, 0.7452], ["O", 0.6843, 0.1066, 0.8163], ["O", 0.8749, 0.599, 0.6493], ["O", 0.8233, 0.6616, 0.7232], ["Al", 0.7087, 0.164, 0.7607], ["O", 0.9529, 0.1254, 0.7117], ["O", 0.0493, 0.743, 0.7155], ["O", 0.5211, 0.528, 0.5382], ["Al", 0.6585, 0.1261, 0.9311], ["Hf", 0.4962, 0.2445, 0.8173], ["Hf", 0.9931, 0.2146, 0.7682], ["Hf", 0.5492, 0.6187, 0.8824], ["Al", 0.22, 0.084, 0.6211], ["O", 0.7648, 0.4327, 0.9491], ["O", 0.3135, 0.5516, 0.8119], ["O", 0.0816, 0.5287, 0.8489], ["Al", 0.6814, 0.8143, 0.899], ["O", 0.7285, 0.2106, 0.8936], ["Al", 0.3648, 0.47, 0.7692], ["Hf", 0.4705, 0.2612, 0.6211], ["O", 0.2982, 0.4845, 0.9647], ["O", 0.56, 0.1565, 0.579], ["O", 0.5003, 0.6682, 0.8225], ["O", 0.0747, 0.8747, 0.7879], ["O", 0.663, 0.3168, 0.8323], ["O", 0.3698, 0.7972, 0.9621], ["Al", 0.9471, 0.1821, 0.9016], ["O", 0.4085, 0.3675, 0.5832], ["O", 0.2718, 0.1718, 0.882], ["Al", 0.0735, 0.6114, 0.9496], ["Hf", 0.9813, 0.998, 0.8352], ["O", 0.2033, 0.6639, 0.6697], ["Al", 0.9746, 0.8116, 0.7532], ["O", 0.1086, 0.606, 0.5031], ["O", 0.9418, 0.0449, 0.7791], ["O", 0.2332, 0.7453, 0.8547], ["O", 0.7795, 0.0681, 0.5705], ["O", 0.4697, 0.1042, 0.8518], ["O", 0.075, 0.3495, 0.8019], ["Hf", 0.162, 0.0732, 0.9123], ["Hf", 0.3846, 0.4359, 0.9207], ["O", 0.8606, 0.3882, 0.5935], ["Hf", 0.0413, 0.6639, 0.653], ["O", 0.5867, 0.7389, 0.9311], ["O", 0.6342, 0.299, 0.6384], ["Hf", 0.4678, 0.0114, 0.5795], ["O", 0.7612, 0.2648, 0.5298], ["O", 0.8767, 0.6251, 0.8488], ["Hf", 0.6551, 0.6405, 0.5439], ["Al", 0.6232, 0.7237, 0.8005], ["O", 0.9012, 0.1473, 0.8521], ["Al", 0.1883, 0.7097, 0.7211], ["O", 0.6734, 0.876, 0.6771], ["O", 0.4877, 0.3064, 0.8815], ["O", 0.9359, 0.2677, 0.9477], ["O", 0.8855, 0.1987, 0.6313], ["Hf", 0.9661, 0.8765, 0.927], ["Al", 0.3098, 0.3843, 0.5439], ["Al", 0.7909, 0.3083, 0.632], ["O", 0.3722, 0.8988, 0.8801], ["O", 0.1949, 0.9451, 0.6355], ["O", 0.831, 0.2325, 0.7848], ["O", 0.8802, 0.88, 0.7198], ["O", 0.4193, 0.8896, 0.6164], ["Al", 0.888, 0.5354, 0.5978], ["O", 0.546, 0.4817, 0.9274], ["O", 0.9505, 0.803, 0.6457], ["Hf", 0.2889, 0.803, 0.6433], ["O", 0.568, 0.4718, 0.7289], ["Hf", 0.8012, 0.7594, 0.6727], ["Hf", 0.2694, 0.8038, 0.9159], ["O", 0.5432, 0.6876, 0.587], ["O", 0.9747, 0.1963, 0.5542], ["O", 0.5836, 0.2455, 0.763]]}, "structure_after_r2scan": {"lattice_angstrom": [[12.272, 0.0, 0.0], [0.0, 12.272, 0.0], [0.0, 0.0, 32.443]], "sites_fractional": [["Ga", 0.0344, 0.032, 0.458], ["Ga", 0.2624, 0.2788, 0.4699], ["Ga", 0.0123, 0.5011, 0.4786], ["Ga", 0.2048, 0.7064, 0.4755], ["Ga", 0.5186, 0.0285, 0.4748], ["Ga", 0.7234, 0.2311, 0.4721], ["Ga", 0.4849, 0.4865, 0.4818], ["Ga", 0.725, 0.7381, 0.465], ["Sb", 0.1229, 0.3827, 0.4238], ["Sb", 0.3759, 0.1321, 0.4281], ["Sb", 0.1275, 0.8639, 0.4253], ["Sb", 0.3697, 0.6204, 0.4315], ["Sb", 0.6188, 0.3801, 0.4296], ["Sb", 0.868, 0.1288, 0.4246], ["Sb", 0.6156, 0.884, 0.4247], ["Sb", 0.8809, 0.6249, 0.4293], ["Ga", 0.0008, 0.2528, 0.3782], ["Ga", 0.254, 0.0004, 0.3799], ["Ga", 0.9961, 0.7474, 0.378], ["Ga", 0.2534, 0.5027, 0.3784], ["Ga", 0.5009, 0.2525, 0.3793], ["Ga", 0.7481, 0.9981, 0.3774], ["Ga", 0.4926, 0.7469, 0.3805], ["Ga", 0.7527, 0.5019, 0.3812], ["Sb", 0.125, 0.125, 0.331], ["Sb", 0.375, 0.375, 0.331], ["Sb", 0.125, 0.625, 0.331], ["Sb", 0.375, 0.875, 0.331], ["Sb", 0.625, 0.125, 0.331], ["Sb", 0.875, 0.375, 0.331], ["Sb", 0.625, 0.625, 0.331], ["Sb", 0.875, 0.875, 0.331], ["Ga", 0.0, 0.0, 0.2837], ["Ga", 0.25, 0.25, 0.2837], ["Ga", 0.0, 0.5, 0.2837], ["Ga", 0.25, 0.75, 0.2837], ["Ga", 0.5, 0.0, 0.2837], ["Ga", 0.75, 0.25, 0.2837], ["Ga", 0.5, 0.5, 0.2837], ["Ga", 0.75, 0.75, 0.2837], ["Sb", 0.125, 0.375, 0.2364], ["Sb", 0.375, 0.125, 0.2364], ["Sb", 0.125, 0.875, 0.2364], ["Sb", 0.375, 0.625, 0.2364], ["Sb", 0.625, 0.375, 0.2364], ["Sb", 0.875, 0.125, 0.2364], ["Sb", 0.625, 0.875, 0.2364], ["Sb", 0.875, 0.625, 0.2364], ["Ga", 0.0, 0.25, 0.1891], ["Ga", 0.25, 0.0, 0.1891], ["Ga", 0.0, 0.75, 0.1891], ["Ga", 0.25, 0.5, 0.1891], ["Ga", 0.5, 0.25, 0.1891], ["Ga", 0.75, 0.0, 0.1891], ["Ga", 0.5, 0.75, 0.1891], ["Ga", 0.75, 0.5, 0.1891], ["Sb", 0.125, 0.125, 0.1418], ["Sb", 0.375, 0.375, 0.1418], ["Sb", 0.125, 0.625, 0.1418], ["Sb", 0.375, 0.875, 0.1418], ["Sb", 0.625, 0.125, 0.1418], ["Sb", 0.875, 0.375, 0.1418], ["Sb", 0.625, 0.625, 0.1418], ["Sb", 0.875, 0.875, 0.1418], ["Ga", 0.0058, 0.998, 0.0942], ["Ga", 0.2533, 0.2462, 0.0949], ["Ga", 0.0039, 0.4909, 0.0927], ["Ga", 0.2569, 0.751, 0.0928], ["Ga", 0.5049, 0.993, 0.0921], ["Ga", 0.7519, 0.2493, 0.0941], ["Ga", 0.4935, 0.5082, 0.0957], ["Ga", 0.7439, 0.7474, 0.0922], ["Sb", 0.1263, 0.36, 0.0457], ["Sb", 0.388, 0.1314, 0.0468], ["Sb", 0.1389, 0.8839, 0.0453], ["Sb", 0.3899, 0.6358, 0.0446], ["Sb", 0.6153, 0.3776, 0.0488], ["Sb", 0.8797, 0.1244, 0.0475], ["Sb", 0.6274, 0.8706, 0.0387], ["Sb", 0.8702, 0.6175, 0.0458], ["Ga", 0.0191, 0.2173, 0.9955], ["Ga", 0.2402, 0.0446, 0.9986], ["Ga", 0.9849, 0.769, 0.0094], ["Ga", 0.2358, 0.5191, 0.0115], ["Ga", 0.5047, 0.2614, 0.9953], ["Ga", 0.7875, 0.9783, 0.0001], ["Ga", 0.5057, 0.7581, 0.9811], ["Ga", 0.7441, 0.4831, 0.9997], ["Al", 0.4945, 0.9722, 0.8782], ["O", 0.115, 0.129, 0.4839], ["O", 0.164, 0.0861, 0.5709], ["Hf", 0.6138, 0.8905, 0.7336], ["O", 0.0053, 0.8352, 0.8654], ["O", 0.3316, 0.7886, 0.7812], ["O", 0.0686, 0.3021, 0.7222], ["O", 0.2113, 0.2826, 0.5271], ["O", 0.1211, 0.1213, 0.9738], ["O", 0.1861, 0.6451, 0.9184], ["O", 0.4457, 0.7372, 0.6675], ["O", 0.9368, 0.9251, 0.5723], ["Hf", 0.4128, 0.1642, 0.9128], ["O", 0.6378, 0.6239, 0.4815], ["O", 0.4728, 0.3982, 0.7963], ["O", 0.1455, 0.179, 0.6525], ["O", 0.75, 0.778, 0.6103], ["O", 0.3078, 0.0553, 0.9464], ["Hf", 0.8675, 0.5045, 0.7078], ["O", 0.2329, 0.7553, 0.5264], ["Al", 0.8916, 0.3127, 0.5448], ["Al", 0.8702, 0.0116, 0.7313], ["O", 0.989, 0.0349, 0.9097], ["O", 0.6124, 0.9227, 0.5863], ["O", 0.0301, 0.5721, 0.5943], ["O", 0.6512, 0.6644, 0.6654], ["Al", 0.7742, 0.2047, 0.8364], ["O", 0.631, 0.9256, 0.8738], ["O", 0.0855, 0.2138, 0.8873], ["Hf", 0.7731, 0.8862, 0.5683], ["Al", 0.9522, 0.5105, 0.867], ["Hf", 0.0953, 0.4639, 0.7532], ["O", 0.379, 0.283, 0.6683], ["O", 0.6441, 0.8627, 0.7953], ["Al", 0.115, 0.1729, 0.5352], ["Al", 0.2542, 0.1207, 0.7799], ["O", 0.7888, 0.3962, 0.6707], ["O", 0.7333, 0.7858, 0.5221], ["Hf", 0.2135, 0.8699, 0.8186], ["Al", 0.8962, 0.3939, 0.929], ["O", 0.1252, 0.7626, 0.6067], ["Al", 0.3828, 0.6595, 0.7901], ["Hf", 0.5714, 0.794, 0.6305], ["O", 0.9053, 0.8902, 0.9856], ["Hf", 0.6459, 0.3613, 0.8955], ["Hf", 0.1763, 0.6437, 0.5635], ["Al", 0.0005, 0.1461, 0.6607], ["O", 0.3949, 0.2839, 0.9554], ["O", 0.7308, 0.2016, 0.7085], ["O", 0.6328, 0.4915, 0.856], ["O", 0.6053, 0.2387, 0.9535], ["O", 0.6679, 0.7176, 0.8561], ["O", 0.1721, 0.6031, 0.7571], ["Hf", 0.2261, 0.5697, 0.8619], ["Hf", 0.5207, 0.6073, 0.6965], ["O", 0.3888, 0.5829, 0.8903], ["O", 0.3177, 0.6737, 0.5989], ["Al", 0.8531, 0.6163, 0.7893], ["O", 0.7288, 0.0168, 0.7433], ["O", 0.8962, 0.7521, 0.7916], ["Hf", 0.6383, 0.4476, 0.7891], ["O", 0.8261, 0.802, 0.9034], ["O", 0.2601, 0.3953, 0.7403], ["O", 0.7897, 0.5725, 0.5619], ["O", 0.8374, 0.9177, 0.8364], ["O", 0.9375, 0.5124, 0.7687], ["O", 0.3724, 0.3789, 0.4926], ["O", 0.9958, 0.0272, 0.6309], ["O", 0.3241, 0.2281, 0.8065], ["O", 0.1068, 0.585, 0.9994], ["O", 0.8728, 0.3884, 0.8756], ["Al", 0.0416, 0.8918, 0.6157], ["Hf", 0.1844, 0.2784, 0.8438], ["O", 0.636, 0.116, 0.4955], ["O", 0.1506, 0.8964, 0.9306], ["O", 0.2616, 0.4008, 0.8763], ["Al", 0.3473, 0.8943, 0.7435], ["O", 0.4485, 0.9826, 0.5206], ["O", 0.9503, 0.4023, 0.5116], ["O", 0.153, 0.9881, 0.8548], ["O", 0.4006, 0.5887, 0.743], ["O", 0.7541, 0.412, 0.747], ["O", 0.2663, 0.8261, 0.7069], ["O", 0.4722, 0.5161, 0.6463], ["Al", 0.6788, 0.1449, 0.5476], ["O", 0.3661, 0.1128, 0.6117], ["O", 0.9846, 0.5089, 0.9244], ["Hf", 0.4272, 0.5535, 0.5909], ["O", 0.0034, 0.7282, 0.954], ["Al", 0.8814, 0.7715, 0.8485], ["O", 0.4701, 0.9478, 0.7283], ["O", 0.2624, 0.1458, 0.728], ["Hf", 0.2335, 0.2708, 0.6974], ["Al", 0.919, 0.0814, 0.5872], ["O", 0.7521, 0.0298, 0.9502], ["O", 0.7088, 0.5982, 0.79], ["O", 0.0298, 0.5103, 0.6955], ["O", 0.1217, 0.1411, 0.8008], ["O", 0.5296, 0.0509, 0.9242], ["O", 0.2915, 0.984, 0.7819], ["Al", 0.7045, 0.9601, 0.827], ["O", 0.2757, 0.5078, 0.5585], ["Hf", 0.6546, 0.3343, 0.7019], ["O", 0.5787, 0.7293, 0.7442], ["O", 0.6879, 0.0984, 0.8152], ["O", 0.8751, 0.5922, 0.6481], ["O", 0.825, 0.654, 0.7225], ["Al", 0.7083, 0.1566, 0.7598], ["O", 0.9528, 0.12, 0.7104], ["O", 0.0514, 0.7383, 0.7141], ["O", 0.5221, 0.521, 0.5364], ["Al", 0.6613, 0.1203, 0.9301], ["Hf", 0.4956, 0.2371, 0.8163], ["Hf", 0.9926, 0.2082, 0.7672], ["Hf", 0.5491, 0.6121, 0.8817], ["Al", 0.2187, 0.0779, 0.619], ["O", 0.7663, 0.4257, 0.9486], ["O", 0.3132, 0.5429, 0.8103], ["O", 0.0819, 0.5208, 0.8469], ["Al", 0.6847, 0.8054, 0.8981], ["O", 0.7272, 0.205, 0.8919], ["Al", 0.3653, 0.4619, 0.7676], ["Hf", 0.4691, 0.252, 0.6199], ["O", 0.3019, 0.4818, 0.9638], ["O", 0.5599, 0.1476, 0.5779], ["O", 0.5, 0.6595, 0.8209], ["O", 0.0769, 0.8716, 0.7865], ["O", 0.6638, 0.3104, 0.8306], ["O", 0.3727, 0.7881, 0.9606], ["Al", 0.9515, 0.1752, 0.9005], ["O", 0.4093, 0.3593, 0.5818], ["O", 0.2758, 0.1671, 0.8816], ["Al", 0.0746, 0.6055, 0.9485], ["Hf", 0.9865, 0.9936, 0.8336], ["O", 0.2041, 0.6556, 0.6686], ["Al", 0.9777, 0.8077, 0.7517], ["O", 0.108, 0.6018, 0.5015], ["O", 0.9412, 0.0396, 0.7778], ["O", 0.239, 0.7372, 0.8528], ["O", 0.7802, 0.0607, 0.5687], ["O", 0.4719, 0.0964, 0.851], ["O", 0.0776, 0.3405, 0.8007], ["Hf", 0.1664, 0.0667, 0.9111], ["Hf", 0.3857, 0.4299, 0.9198], ["O", 0.8597, 0.3827, 0.5921], ["Hf", 0.0424, 0.657, 0.6523], ["O", 0.5896, 0.732, 0.9309], ["O", 0.634, 0.2908, 0.6373], ["Hf", 0.4686, 0.003, 0.5785], ["O", 0.7598, 0.2586, 0.5291], ["O", 0.8794, 0.6203, 0.8468], ["Hf", 0.6565, 0.6334, 0.5424], ["Al", 0.6229, 0.7169, 0.7998], ["O", 0.9032, 0.1426, 0.8511], ["Al", 0.1899, 0.7029, 0.7199], ["O", 0.673, 0.8678, 0.6767], ["O", 0.4885, 0.3, 0.8802], ["O", 0.9391, 0.262, 0.9459], ["O", 0.8849, 0.1931, 0.6295], ["Hf", 0.9703, 0.8705, 0.9257], ["Al", 0.3117, 0.3777, 0.5423], ["Al", 0.7898, 0.3022, 0.6307], ["O", 0.3762, 0.8913, 0.8792], ["O", 0.1933, 0.9385, 0.6329], ["O", 0.8309, 0.2265, 0.7835], ["O", 0.8815, 0.8744, 0.7185], ["O", 0.4197, 0.8818, 0.6155], ["Al", 0.8883, 0.5294, 0.5967], ["O", 0.5473, 0.4761, 0.9264], ["O", 0.952, 0.7962, 0.6445], ["Hf", 0.289, 0.7964, 0.6419], ["O", 0.5665, 0.4638, 0.7279], ["Hf", 0.8023, 0.7534, 0.6723], ["Hf", 0.2729, 0.7954, 0.9145], ["O", 0.5459, 0.679, 0.5859], ["O", 0.9736, 0.1904, 0.5523], ["O", 0.5812, 0.2337, 0.7621]]}, "definitions": "The barrier for holes is the channel's valence edge less the insulator's, and that for electrons is the insulator's conduction edge less the channel's. By our own rule, the glass's valence edge passes over one filled level for every 20 anions, which in oxides usually puts it 0.2 to 0.7 eV under the highest, and with nitrogen can put it further. Its conduction edge passes over up to as many empty levels that are spread over fewer than ten atoms.", "run_times": ["r²SCAN and HSE06 on the channel's crystal in our DFT code (8 atoms): 64 s on 16 vCPUs (AMD EPYC).", "melt, quench and vibrations of the glass with PET-MAD, 6 runs (110 atoms): 1,183 to 3,055 s each on 4 vCPUs (AMD EPYC, Intel Xeon).", "r²SCAN relaxation of the glass in our DFT code, 6 runs (110 atoms): 103 to 421 s each on 16 vCPUs (AMD EPYC, Intel Xeon).", "levels of the glass in our DFT code, once with HSE06 and twice with dielectric-dependent PBE0, 6 runs (110 atoms): 289 to 497 s each on 16 vCPUs (AMD EPYC).", "melt and quench of the insulator on the channel with PET-MAD, 10 runs (265 atoms): 516 to 1,347 s each on 16 vCPUs (AMD EPYC, Intel Xeon).", "r²SCAN relaxation of the stack in our DFT code, 10 runs (265 atoms): 370 to 1,816 s each on 16 vCPUs (AMD EPYC, Intel Xeon)."]}